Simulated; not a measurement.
{"formula": "GeSi", "crystal": "ordered SiGe", "space_group": "F-43m", "property": "how much a point defect lowers the lattice thermal conductivity", "of": {"defect": "Cr on Si's site", "site": "4c (0.25, 0.25, 0.25)", "charge": 0, "unpaired_electrons": 2, "guest's_distance_from_that_site_in_r²SCAN_Å": 0.0, "masses_amu": {"Cr": 52.0, "Si": 28.1}, "1e20_per_cm3_as_percent_of_the_atoms": 0.21}, "series": ["Defects on Si's site in ordered SiGe, at a charge of 0, as scatterers of heat", "Cr on Si's site in ordered SiGe, at each charge, as a scatterer of heat", "Cr on Si's site in different crystals, at a charge of 0, as a scatterer of heat"], "method": {"programs": "VASP 6.6.1 for the forces, phono3py 4.13 for three-phonon scattering and the Boltzmann equation, FourPhonon 1.3 for four-phonon scattering, and our own scripts for the sum over the three lowest branches, isotope scattering (by Tamura's formula), relaxations, force constants and T-matrix", "steps": ["The defect's spin and starting structure were taken from a separate search of ours in VASP, among several structures. By that search's energies in r²SCAN, set against HSE06's band edges, this is its stable charge for Fermi levels from 0 to 0.77 eV above the valence-band top, in a gap of 1.09 eV.", "It was relaxed in r²SCAN in supercells of 64 and 216 sites, and from r²SCAN's structure in HSE06 and in PBEsol in 64, each at that method's own lattice constants, with its spin held. Since one k-point can distort a defect in the small supercell, r²SCAN relaxed it there with 4 symmetric ones, and the force that one alone then leaves was taken out of the other two methods' relaxations. Its distances and stretching constants are given for the large supercell in r²SCAN, and for the small one in the other two. ", "In each of those, force constants were calculated for the guest and its first neighbours, and for any far-moved or spin-bearing atoms and their neighbours, by moves of ±0.02 Å, with symmetry used for equivalent atoms. In r²SCAN's small supercell that was done for the nearest 17 atoms, out to about the second neighbours, and every method takes the outer ones' part from there. HSE06 and PBEsol take the change from the small supercell to the large one from r²SCAN. Further out, to about 11 Å, the change in the force constants comes from the defect's strain and the pure crystal's third-order constants.", "Each phonon's rate of scattering is the T-matrix's, which holds to all orders for one defect in an endless crystal (after Mingo and others, 2010). It's averaged over the defect's orientations, multiplied by the concentration, and added to the phonon's other rates. A rate that is given for a frequency is a weighted mean over the phonons within about 12% of it, each scaled to it as the fourth power (or within about 20% and as the square, for the pure crystal's). So near a sharp resonance it can be far from the rate at that very frequency. Mass and bonds interfere, so their separate parts don't add up to the whole. A resonance here is a frequency at which one scattering channel's phase shift rises through an odd multiple of π/2, where that channel scatters as strongly as it can. It may be sharp or very broad, and is counted only if the shift goes on by at least 0.1π before it falls back. The shifts are found with the crystal's spectrum smoothed over about 0.2% of its highest frequency, so a resonance that needs a sharper feature of that spectrum, such as a flat band's edge, isn't counted. In 200 tests on coarser grids of frequencies and wavevectors, 96% gave the same result within 3%. In the others the lowest resonance moved by up to 60%, or was found on only one grid.", "The pure crystal was relaxed in each method, at 0 K and with no thermal expansion. HSE06's was relaxed in r²SCAN with the hybrid's change in the forces and stress added, as found in a supercell of 64 atoms.", "Its harmonic force constants come from moving each atom by ±0.02 Å, in r²SCAN in a supercell of 216 atoms. HSE06's and PBEsol's are those, plus the method's own difference from r²SCAN in 64 atoms. Each supercell has one k-point, away from Γ, and a cutoff of 420 eV. The host's Ge has its d shell in the PAW core. The dipoles' long-range part has VASP's Born charges in PBEsol, and the electronic permittivity in r²SCAN from our DFT code.", "Its third- and fourth-order constants were fitted to the forces in small, randomly shaken supercells, in r²SCAN and in PBEsol. HSE06 has no fit of its own. It takes r²SCAN's, with the third order multiplied by 1.01, the ratio of the two methods' cubic forces in one shaken supercell.", "The conductivity is the lattice's alone, with three-phonon, four-phonon and natural isotope scattering, and is a mean over directions unless one is named. Relaxation times were summed over a mesh of 29,791 wavevectors, except in the three lowest branches, which our own script summed over 6,000 distinct ones that crowd towards Γ. There the three- and four-phonon rates are interpolated, with the three-phonon ones near Γ calculated on meshes two and four times as fine. For longer waves than were calculated, both are taken to fall as the square of the frequency. What the full solution of the Boltzmann equation adds to the relaxation times' result was taken from a mesh of 9,261 wavevectors, and the tunnelling between branches was added."], "known_error": "This method missed our pass mark against measurements at 300 K. For 11 impurities that give few free carriers, r²SCAN's added thermal resistivity is typically off by a factor of 1.6, either way, where the mark was 1.5. The worst three are off by 2.5 to 3, and the conductivity itself typically by 22%. Of 21 pairs of their samples that differ clearly, 15 are in the right order. A twelfth impurity gave no result. The change in the force constants is cut off beyond the nearest atoms, in every method alike. Against r²SCAN's own forces for a frozen sound wave, on ten dopants, that put the bonds' part of the scattering off by about 10% in the middle of the acoustic band, and by a typical factor of 1.5 (2.7 at worst) at the lowest frequencies tested, either way. Against published calculations of 12 defects, r²SCAN's added resistivity is within 40% for nine. For three shallow dopants it's about two to four times smaller than theirs, which we haven't explained."}, "results": {"r²SCAN": {"mean_conductivity_at_300_K_W_per_m_K": {"pure": 128, "1e17 per cm³": 127, "1e18 per cm³": 123, "1e19 per cm³": 99.0, "1e20 per cm³": 52.2, "1e21 per cm³": 20.7}, "defects_per_cm3_that_lower_it_by": {"a tenth": 3.1e+18, "half": 5.6e+19}, "with_1e20_defects_per_cm3": {"fall_at_300_K_percent": 59, "added_thermal_resistivity_at_300_K_m_K_per_kW": 11, "conductivity_at_300_K_with_part_of_the_scattering_W_per_m_K": {"the change of mass alone": 113, "the change of the bonds alone": 55.1}, "other_conductivities_W_per_m_K": {"at 200 K": {"pure": 194, "with_defects": 73.9}, "at 400 K": {"pure": 95.0, "with_defects": 42.0}, "at 600 K": {"pure": 61.1, "with_defects": 31.2}, "with boundaries that limit free paths to 20 nm, at 300 K": {"pure": 10.5, "with_defects": 7.62}, "with boundaries that limit free paths to 100 nm, at 300 K": {"pure": 29.5, "with_defects": 15.3}, "with boundaries that limit free paths to 1000 nm, at 300 K": {"pure": 73.1, "with_defects": 28.1}}, "below_which_half_of_the_heat_is_carried_by_relaxation_times_at_300_K": {"frequency_THz": {"pure": 2.1}, "free_path_nm": {"pure": 780}}, "mean_scattering_rates_of_phonons_at_300_K_per_ns": {"0.5 THz": {"by_the_defects": 0.025, "by_their_mass_alone": 0.0011, "by_their_bonds_alone": 0.024, "in_the_pure_crystal": 0.74}, "1 THz": {"by_the_defects": 0.44, "by_their_mass_alone": 0.019, "by_their_bonds_alone": 0.42, "in_the_pure_crystal": 1.9}, "1.5 THz": {"by_the_defects": 3.0, "by_their_mass_alone": 0.11, "by_their_bonds_alone": 2.7, "in_the_pure_crystal": 2.6}, "2 THz": {"by_the_defects": 28, "by_their_mass_alone": 0.53, "by_their_bonds_alone": 16, "in_the_pure_crystal": 4.0}, "3 THz": {"by_the_defects": 99, "by_their_mass_alone": 6.4, "by_their_bonds_alone": 100, "in_the_pure_crystal": 22}, "4 THz": {"by_the_defects": 71, "by_their_mass_alone": 4.2, "by_their_bonds_alone": 67, "in_the_pure_crystal": 33}}}, "lowest_resonance": {"frequency_THz": 2.4}, "the_guest's_neighbours": [{"to": "4 Ge", "distance_Å": 2.45, "stretching_constant_eV_per_Å2": 6.9}], "Si's_neighbours_in_the_pure_crystal": [{"to": "4 Ge", "distance_Å": 2.4, "stretching_constant_eV_per_Å2": 7.3}], "principal_stiffnesses_against_moving_that_atom_alone_eV_per_Å2": {"Cr": [10.6, 10.6, 10.6], "Si in the pure crystal": [13.1, 13.1, 13.1]}}, "HSE06": {"mean_conductivity_at_300_K_W_per_m_K": {"pure": 133, "1e17 per cm³": 132, "1e18 per cm³": 125, "1e19 per cm³": 96.1, "1e20 per cm³": 49.6, "1e21 per cm³": 19.7}, "defects_per_cm3_that_lower_it_by": {"a tenth": 1.8e+18, "half": 4.2e+19}, "with_1e20_defects_per_cm3": {"fall_at_300_K_percent": 63, "added_thermal_resistivity_at_300_K_m_K_per_kW": 13, "conductivity_at_300_K_with_part_of_the_scattering_W_per_m_K": {"the change of mass alone": 117, "the change of the bonds alone": 51.9}, "other_conductivities_W_per_m_K": {"at 200 K": {"pure": 203, "with_defects": 70.4}, "at 400 K": {"pure": 99.5, "with_defects": 40.0}, "at 600 K": {"pure": 64.4, "with_defects": 30.0}, "with boundaries that limit free paths to 20 nm, at 300 K": {"pure": 10.7, "with_defects": 7.74}, "with boundaries that limit free paths to 100 nm, at 300 K": {"pure": 30.5, "with_defects": 15.1}, "with boundaries that limit free paths to 1000 nm, at 300 K": {"pure": 75.5, "with_defects": 26.2}}, "below_which_half_of_the_heat_is_carried_by_relaxation_times_at_300_K": {"frequency_THz": {"pure": 2.2}, "free_path_nm": {"pure": 810}}, "mean_scattering_rates_of_phonons_at_300_K_per_ns": {"0.5 THz": {"by_the_defects": 0.031, "by_their_mass_alone": 0.001, "by_their_bonds_alone": 0.03, "in_the_pure_crystal": 0.68}, "1 THz": {"by_the_defects": 0.59, "by_their_mass_alone": 0.018, "by_their_bonds_alone": 0.55, "in_the_pure_crystal": 1.9}, "1.5 THz": {"by_the_defects": 4.8, "by_their_mass_alone": 0.11, "by_their_bonds_alone": 3.9, "in_the_pure_crystal": 2.6}, "2 THz": {"by_the_defects": 140, "by_their_mass_alone": 0.51, "by_their_bonds_alone": 50, "in_the_pure_crystal": 3.8}, "3 THz": {"by_the_defects": 94, "by_their_mass_alone": 6.4, "by_their_bonds_alone": 96, "in_the_pure_crystal": 22}, "4 THz": {"by_the_defects": 74, "by_their_mass_alone": 4.3, "by_their_bonds_alone": 72, "in_the_pure_crystal": 30}}}, "lowest_resonance": {"frequency_THz": 2.1}, "the_guest's_neighbours": [{"to": "4 Ge", "distance_Å": 2.47, "stretching_constant_eV_per_Å2": 6.4}], "Si's_neighbours_in_the_pure_crystal": [{"to": "4 Ge", "distance_Å": 2.4, "stretching_constant_eV_per_Å2": 7.7}], "principal_stiffnesses_against_moving_that_atom_alone_eV_per_Å2": {"Cr": [9.6, 9.6, 9.6], "Si in the pure crystal": [13.5, 13.5, 13.5]}}, "PBEsol": {"mean_conductivity_at_300_K_W_per_m_K": {"pure": 107, "1e17 per cm³": 107, "1e18 per cm³": 103, "1e19 per cm³": 84.5, "1e20 per cm³": 46.7, "1e21 per cm³": 19.4}, "defects_per_cm3_that_lower_it_by": {"a tenth": 3.3e+18, "half": 6.6e+19}, "with_1e20_defects_per_cm3": {"fall_at_300_K_percent": 56, "added_thermal_resistivity_at_300_K_m_K_per_kW": 12, "conductivity_at_300_K_with_part_of_the_scattering_W_per_m_K": {"the change of mass alone": 95.8, "the change of the bonds alone": 48.6}, "other_conductivities_W_per_m_K": {"at 200 K": {"pure": 168, "with_defects": 66.8}, "at 400 K": {"pure": 77.5, "with_defects": 37.1}, "at 600 K": {"pure": 48.1, "with_defects": 26.8}, "with boundaries that limit free paths to 20 nm, at 300 K": {"pure": 9.7, "with_defects": 7.07}, "with boundaries that limit free paths to 100 nm, at 300 K": {"pure": 26.1, "with_defects": 13.9}, "with boundaries that limit free paths to 1000 nm, at 300 K": {"pure": 61.0, "with_defects": 25.1}}, "below_which_half_of_the_heat_is_carried_by_relaxation_times_at_300_K": {"frequency_THz": {"pure": 1.9}, "free_path_nm": {"pure": 840}}, "mean_scattering_rates_of_phonons_at_300_K_per_ns": {"0.5 THz": {"by_the_defects": 0.038, "by_their_mass_alone": 0.0013, "by_their_bonds_alone": 0.037, "in_the_pure_crystal": 0.9}, "1 THz": {"by_the_defects": 0.71, "by_their_mass_alone": 0.024, "by_their_bonds_alone": 0.68, "in_the_pure_crystal": 2.1}, "1.5 THz": {"by_the_defects": 5.5, "by_their_mass_alone": 0.16, "by_their_bonds_alone": 4.8, "in_the_pure_crystal": 2.7}, "2 THz": {"by_the_defects": 100, "by_their_mass_alone": 1.0, "by_their_bonds_alone": 52, "in_the_pure_crystal": 7.5}, "3 THz": {"by_the_defects": 78, "by_their_mass_alone": 6.7, "by_their_bonds_alone": 77, "in_the_pure_crystal": 34}, "4 THz": {"by_the_defects": 71, "by_their_mass_alone": 4.1, "by_their_bonds_alone": 69, "in_the_pure_crystal": 35}}}, "lowest_resonance": {"frequency_THz": 2.1}, "the_guest's_neighbours": [{"to": "4 Ge", "distance_Å": 2.41, "stretching_constant_eV_per_Å2": 7.3}], "Si's_neighbours_in_the_pure_crystal": [{"to": "4 Ge", "distance_Å": 2.41, "stretching_constant_eV_per_Å2": 7.2}], "principal_stiffnesses_against_moving_that_atom_alone_eV_per_Å2": {"Cr": [10.9, 10.9, 10.9], "Si in the pure crystal": [12.3, 12.3, 12.3]}}}, "agreement": "At 300 K, 1e20 of these defects per cm³ lower the mean conductivity by 59% in r²SCAN, 63% in HSE06 and 56% in PBEsol. So the methods agree closely on the added resistivity, whose largest value is 1.12 times the smallest. Beside that of the Si that it replaces, the guest's mean stiffness is 19% lower in r²SCAN, 29% lower in HSE06 and 12% lower in PBEsol. In every method the change of the bonds alone scatters more than that of mass. The lowest resonance is at 2.4 THz in r²SCAN, 2.1 THz in HSE06 and 2.1 THz in PBEsol.", "structure": {"host": {"cell_in_Å": {"r²SCAN": {"a": 5.553}, "HSE06": {"a": 5.546}, "PBEsol": {"a": 5.56}}, "sites_in_r²SCAN": [["Ge", "4a", 0.0, 0.0, 0.0], ["Si", "4c", 0.25, 0.25, 0.25]], "starting_structure": "a calculated one from the Materials Project"}, "the_guest's_place_in_r²SCAN_as_fractions_of_the_cell": [0.25, 0.25, 0.25], "nearby_atoms_in_r²SCAN_in_Å_from_the_guest_with_x_along_a_and_y_in_the_plane_of_a_and_b": [["Cr", 0.0, 0.0, 0.0], ["Ge", -1.41, -1.41, -1.41], ["Ge", 1.41, 1.41, -1.41], ["Ge", 1.41, -1.41, 1.41], ["Ge", -1.41, 1.41, 1.41], ["Si", 2.78, 2.78, 0.0], ["Si", -2.78, -2.78, 0.0], ["Si", -2.78, 0.0, -2.78], ["Si", 0.0, 2.78, -2.78], ["Si", 2.78, 0.0, 2.78], ["Si", 0.0, -2.78, 2.78], ["Si", 2.78, -2.78, 0.0], ["Si", 0.0, -2.78, -2.78], ["Si", 2.78, 0.0, -2.78], ["Si", -2.78, 2.78, 0.0], ["Si", -2.78, 0.0, 2.78], ["Si", 0.0, 2.78, 2.78]]}, "notes": {"on all the methods": ["These values are for this defect alone, spread at random, with no clusters or precipitates. The higher concentrations may be far more than the crystal can dissolve.", "Scattering by the defect's spin, or by its hopping between equivalent distortions, is left out.", "Spin–orbit coupling is left out.", "In r²SCAN, the added resistivity at 1e20 per cm³ changes by 1.3% without the finest mesh of wavevectors, by relaxation times, and by 3.8% if the second neighbours' own force constants come from the strain alone.", "In the small supercell, one k-point leaves a force of up to 0.12 eV/Å in r²SCAN on the structure that was relaxed with several. So the defect feels its periodic images strongly there, and the other methods' differences from r²SCAN are less sure.", "The real material's atoms are disordered, which scatters phonons strongly. This ordered model conducts much better, so a defect lowers its conductivity by a larger share.", "The pure crystal's own force constants and scattering rates were calculated once beforehand, in 105 core-hours, which the runs below leave out."], "on r²SCAN": ["Left free, it lost some of the symmetry of r²SCAN's structure in the small supercell, but gained only 2 meV by that. The single k-point lacks that symmetry too and is the likely cause, so it was relaxed again with the symmetry held, and that is the structure used."], "on PBEsol": ["Left free, it lost some of the symmetry of r²SCAN's structure in the small supercell, but gained under 1 meV by that. The single k-point lacks that symmetry too and is the likely cause, so it was relaxed again with the symmetry held, and that is the structure used."]}, "run_times": ["r²SCAN relaxation in VASP, 4 runs (64 to 216 atoms): 672 to 3,685 s each on 32 vCPUs (AMD EPYC, Intel Xeon).", "r²SCAN relaxation in VASP (64 atoms): 165 s on 16 vCPUs (Intel Xeon).", "r²SCAN force constants in VASP (64 atoms): 1,050 s on 16 vCPUs (AMD EPYC).", "the change in the force constants, and the supercell's stability, 4 runs: 1 to 2 s each on 4 vCPUs (AMD EPYC, Intel Xeon).", "r²SCAN force constants in VASP, 2 runs (216 atoms): 3,002 to 4,781 s each on 32 vCPUs (AMD EPYC).", "the change in the force constants, matched between the supercells, 3 runs: 1 to 2 s each on 4 vCPUs (Intel Xeon).", "the T-matrix, and the Boltzmann equation in phono3py, 3 runs: 289 to 577 s each on 16 vCPUs (AMD EPYC, Intel Xeon).", "the scattering's phase shifts, for any resonances, 3 runs: 68 to 86 s each on 16 vCPUs (AMD EPYC, Intel Xeon).", "HSE06 relaxation in VASP (64 atoms): 1,044 s on 16 vCPUs (Intel Xeon).", "HSE06 single point, with the orbitals' phases, in VASP (64 atoms): 469 s on 16 vCPUs (Intel Xeon).", "HSE06 force constants in VASP, 2 runs (64 atoms): 1,383 to 1,402 s each on 16 vCPUs (AMD EPYC).", "PBEsol relaxation in VASP, 2 runs (64 atoms): 136 to 162 s each on 16 vCPUs (AMD EPYC, Intel Xeon).", "PBEsol force constants in VASP (64 atoms): 399 s on 16 vCPUs (Intel Xeon)."]}